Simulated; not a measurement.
{"what": "The least recoil energy that knocks Hf(OH₂) off a surface, as in sputtering and in the ion step of plasma atomic layer etching", "surface": "hydroxylated monoclinic HfO₂(-111), with 2.3 terminal OH and 2.3 bridging OH per nm², then modified (added HF: 6 in the cell, or 4.6 per nm²)", "kick": "It's given to the group Hf(OH₂), led by its Hf, along the outward normal. All its atoms get the same velocity, whereas a real collision usually hits one. Of a recoil of the Hf alone, only 91% would be the motion of the group as a whole, so its threshold could be quite different.", "series": "Other records change the material, its ending, the modifier, its coverage, the kicked atoms or the angle.", "method": "Born–Oppenheimer molecular dynamics in plane-wave PAW DFT, with r²SCAN in VASP, a cutoff of 400 eV and no dipole correction. It has Γ alone, Gaussian smearing of 0.08 eV, whose free energy it follows, and the PAW files F, H, Hf_pv and O.", "search": "The kicked atoms are given one common velocity, and the rest start still, at 0 K. Velocity Verlet moves them on VASP's forces, with no thermostat and a time step that keeps each move under about 0.1 Å. As bonds stretch, the electrons are solved again from spin-polarised starts, and a lower state is taken. A trial near the threshold then goes back to about where that state became the lower. The energy that it still gains is added to the outward motion of the kicked atoms and their ligands. A trial ends once the leading atom has turned back, or has come clear, with whatever it carries, by 2.5 Å more than the covalent radii's sum and at least 4 Å, or by 0.8 Å less once it's over the whole slab and pulled by under 0.2 eV/Å. One that does neither in 1.6 ps or 700 steps, or that nears the slab's next image, counts as not leaving. One that is clear counts as leaving if it has energy to spare. That is its kinetic energy along the normal, less the binding that remains and the numerical drift of the total energy, of which a hot molecule, or one with atoms that weren't kicked, is charged only its rise's share. The binding comes from the slab and the fragment calculated apart, each neutral and as it stands. Kicks are tried until one that takes it off and one that doesn't lie within 6%. That assumes that a stronger kick never does less, which can fail where the atom runs into others or can take them with it. Where that seemed likely, a weaker kick was tried too.", "limits": "This is one site and one direction, and counts only the first flight. What leaves is taken to be neutral, and the electrons stay in their lowest state that was found. Their total spin is free to change, which a real flight may be too quick for, and would then cost more. There are no vibrations, which would spread the threshold, and no spin–orbit coupling, which would lower it for a heavy open-shell atom. It isn't the ion energy at which sputtering begins, since an ion passes on only part of its energy, and that has to be turned outwards.", "check_against_measurements": "Three thresholds in r²SCAN were checked against electron-beam damage. A threshold's largest part is the energy to free an atom, which was checked by 24 elements' cohesive energies, without zero-point or spin–orbit terms. In r²SCAN those are a mean of 0.36 eV (6%) off, and the differences between elements 0.51 eV (25%), of which 94% have the right sign. The three thresholds meet the marks that were set beforehand, and those differences miss theirs, of 20%. Neither check has a surface of this sort, so it's unchecked.", "slab": "Hf₃₆F₆H₁₈O₇₈, over 131 Å². The slab was cut from the bulk crystal, with 3 trilayers, of which the lowest is held. Water was split on it, at places that were sought with the learned potential PET-MAD and ranked in r²SCAN+rVV10. Its back has the same ending, which is held too. Of the surface before its modification: A terminal OH can lean over to bridge two Hf at almost no change of energy, so an adsorbate can move it. On the like face of ZrO₂ every OH is bridging. The modified layer is the lowest, in r²SCAN+rVV10 in our DFT code, of those that learned potentials proposed after 13,875 trial structures. A plasma leaves a layer that is less ordered, and often thicker. Its lattice is r²SCAN+rVV10's, from our DFT code. Its free atoms were relaxed in r²SCAN in VASP, to a largest force of 0.04 eV/Å.", "threshold_in_r²SCAN": {"eV": 19.6, "between_eV": [19.08, 20.13], "found": "as the middle of those two kicks, to within 2.7%", "the_Hf_leaves_just_above_it_as": "HfFO(OH)(OH₂)"}, "the_kicked_atoms": {"about": "In r²SCAN, before the kick. Bonds are judged by distance, up to 1.25 times the covalent radii's sum, but none is counted between a compound's cations, and only one for an H on a non-metal. Bader's charges scatter by about 0.1 e between like atoms.", "kicked_mass_Da": 196.5, "depth_of_the_Hf_under_the_highest_atom_Å": 2.49, "bonds_to_the_rest_Å": {"Hf–O": [2.04, 2.07, 2.1, 2.18, 2.18], "Hf–F": [2.17]}, "bonds_within_the_group_Å": {"Hf–O": [2.28], "O–H": [0.97, 0.99]}, "Bader_charges_e": {"the_kicked_Hf": 2.67, "the_whole_group": 2.72, "mean_of_the_atoms_that_hold_it": {"F": -0.76, "O": -1.3}}, "the_slab's_gap_on_these_k_points_eV": 4.92}, "frozen_removal_energy": {"about": "The energy to take the kicked atoms far away with every atom frozen, theirs and the slab's, as single points on the r²SCAN structure. The slab and the free atoms are each neutral, and each the lowest that a few starting spins led to. The other methods start from r²SCAN's electronic states, and only rVV10 has long-range dispersion. Nothing relaxes, so it's more than a desorption energy.", "eV": {"r²SCAN": 25.71, "r²SCAN+rVV10": 26.16, "PBEsol": 25.57, "RPBE": 22.99, "HSE06": 25.53}, "the_methods": "agree that it costs energy", "spread_eV": 3.17, "spread_%_of_r²SCAN's": 12.3, "moments_in_r²SCAN_μB": {"free Hf(OH₂)": 2, "the slab that is left": 4.0}}, "trials_in_r²SCAN": [{"kick_eV": 19.08, "outcome": "HfFO(OH)(OH₂) hadn't come clear when the time ran out, though any bonds to the slab were stretched far or broken", "after_fs": 603, "steps_calculated": 701, "highest_rise_of_the_group's_centre_Å": 5.47, "drift_of_the_total_energy_%_of_the_kick": 16.3}, {"kick_eV": 20.13, "outcome": "HfFO(OH)(OH₂) leaves", "after_fs": 354, "steps_calculated": 352, "highest_rise_of_the_group's_centre_Å": 5.5, "binding_that_remains_eV": 0.09, "spare_eV": 0.74, "drift_of_the_total_energy_%_of_the_kick": 8.4}, {"kick_eV": 23.78, "outcome": "HfFO(OH)(OH₂) leaves", "after_fs": 246, "steps_calculated": 214, "highest_rise_of_the_group's_centre_Å": 5.86, "kinetic_energy_along_the_normal_eV": 4.44, "binding_that_remains_eV": -0.02, "spare_eV": 4.09, "drift_of_the_total_energy_%_of_the_kick": 5.1}, {"kick_eV": 36.29, "outcome": "HfFO(OH)(OH₂) leaves", "after_fs": 136, "steps_calculated": 123, "highest_rise_of_the_group's_centre_Å": 5.16, "kinetic_energy_along_the_normal_eV": 13.87, "binding_that_remains_eV": 0.11, "spare_eV": 13.45, "drift_of_the_total_energy_%_of_the_kick": 1.8}], "the_slowest_flight_that_left": {"about": "In r²SCAN, after the kick of 20.13 eV. The rise, the kinetic energy and the pull are along the normal, for the centre of mass of the kicked atoms with any ligands that hung on them, less any that have broken away. Their moment is that within the PAW spheres, which hold only part of it.", "columns": ["fs", "rise_Å", "kinetic_energy_eV", "the_cell's_potential_energy_eV", "pull_back_eV_per_Å", "moment_μB"], "rows": [[11.8, 0.52, 18.17, 1.85, 6.43, 0.0], [25.3, 1.05, 14.14, 4.89, 7.94, 0.0], [38.8, 1.52, 10.49, 7.05, 7.67, 0.0], [56.8, 2.04, 6.53, 10.49, 7.45, 0.0], [79.3, 2.53, 3.5, 12.36, 5.34, 0.0], [112.3, 3.0, 1.31, 12.2, 1.23, 0.0], [158.16, 3.51, 1.3, 13.67, -2.26, 0.0], [198.44, 4.01, 1.57, 14.21, -1.29, 0.0], [242.94, 4.51, 0.9, 14.36, -0.89, 0.0], [300.66, 5.0, 0.63, 13.89, 1.49, 0.0]], "hardest_pull_eV_per_Å": 7.95, "at_a_rise_of_Å": 0.94, "as_HfFO(OH)(OH₂)_comes_clear": {"angle_from_the_normal_deg": 44, "kinetic_energy_of_its_sideways_motion_eV": 1.05, "kinetic_energy_of_its_rotation_and_vibration_eV": 0.91, "kinetic_energy_of_the_slab_eV": 3.13, "largest_move_of_an_atom_of_the_slab_Å": 2.99}}, "tests_of_the_method": {"The frozen removal energy in r²SCAN on a shifted 2×2 mesh": {"eV": 25.73, "difference_eV": 0.02, "difference_%": 0.1}}, "structure": {"about": "In Å, with atoms counted from 0.", "cell": [[11.87, 0.0, 0.0], [-4.945, 11.033, 0.0], [0.0, 0.0, 25.6]], "symbols": ["H", "H", "H", "O", "O", "O", "H", "H", "H", "O", "O", "O", "O", "O", "O", "O", "O", "O", "Hf", "Hf", "Hf", "O", "O", "O", "Hf", "Hf", "Hf", "Hf", "Hf", "Hf", "O", "O", "O", "Hf", "Hf", "Hf", "O", "O", "O", "O", "O", "O", "O", "O", "O", "O", "O", "O", "Hf", "Hf", "O", "Hf", "O", "Hf", "O", "O", "O", "O", "O", "O", "Hf", "O", "Hf", "Hf", "O", "Hf", "O", "O", "O", "O", "F", "F", "H", "H", "H", "H", "O", "O", "O", "Hf", "Hf", "O", "Hf", "O", "Hf", "O", "O", "O", "O", "O", "O", "Hf", "O", "Hf", "Hf", "O", "Hf", "O", "O", "O", "O", "F", "F", "H", "H", "H", "H", "O", "O", "O", "Hf", "Hf", "O", "Hf", "O", "Hf", "O", "O", "O", "O", "O", "O", "Hf", "O", "Hf", "Hf", "O", "Hf", "O", "O", "O", "O", "F", "F", "H", "H", "H", "H"], "positions": [[0.148, 4.439, 2.0], [6.411, 8.122, 2.001], [5.751, 0.775, 2.004], [0.933, 4.409, 2.553], [7.196, 8.091, 2.554], [6.536, 0.742, 2.556], [1.708, 5.995, 2.787], [-3.897, 9.674, 2.787], [7.313, 2.317, 2.789], [2.221, 6.74, 3.193], [-3.384, 10.418, 3.194], [7.827, 3.063, 3.194], [-0.62, 7.793, 3.717], [10.59, 0.437, 3.717], [4.985, 4.115, 3.717], [4.84, 7.878, 3.891], [4.18, 0.523, 3.891], [-1.425, 4.201, 3.891], [9.5, 2.307, 4.263], [-1.71, 9.662, 4.263], [3.895, 5.984, 4.263], [2.403, 9.348, 4.307], [8.008, 5.67, 4.308], [1.743, 1.992, 4.309], [-1.849, 6.241, 4.467], [4.416, 9.918, 4.467], [3.756, 2.563, 4.468], [0.655, 3.841, 4.484], [6.92, 7.519, 4.484], [6.26, 0.164, 4.485], [-2.957, 8.05, 4.527], [8.253, 0.694, 4.528], [2.648, 4.372, 4.528], [1.168, 7.764, 4.787], [0.508, 0.409, 4.787], [6.774, 4.087, 4.787], [0.213, 5.793, 5.187], [6.478, 9.47, 5.187], [5.817, 2.116, 5.188], [-0.556, 2.245, 5.378], [5.71, 5.923, 5.378], [0.104, 9.6, 5.378], [2.897, 6.879, 5.728], [-2.708, 10.556, 5.728], [8.502, 3.201, 5.728], [-1.885, 6.481, 6.428], [6.625, 0.167, 6.811], [0.866, 7.66, 6.944], [-0.118, 5.667, 7.303], [5.993, 5.981, 7.561], [4.211, 0.412, 7.521], [-2.686, 10.856, 7.734], [9.638, 1.68, 7.724], [-2.825, 7.465, 7.993], [8.039, 5.479, 8.315], [1.639, 5.644, 8.529], [-1.103, 6.56, 8.877], [6.032, 6.385, 9.566], [-2.334, 10.924, 9.887], [-3.198, 7.377, 10.088], [2.144, 9.069, 10.401], [0.079, 5.085, 11.074], [-3.599, 9.352, 10.707], [-1.114, 6.931, 10.879], [0.887, 7.494, 10.638], [-1.281, 3.53, 11.108], [-1.571, 8.931, 11.304], [-2.376, 5.373, 11.494], [4.383, 7.096, 13.304], [5.812, 10.76, 13.083], [-3.592, 9.854, 12.731], [0.413, 2.525, 12.014], [5.882, 11.712, 13.26], [3.487, 6.666, 13.275], [4.228, 8.008, 13.599], [0.468, 6.726, 13.117], [4.38, 10.158, 6.428], [12.89, 3.844, 6.812], [7.131, 11.338, 6.945], [6.147, 9.345, 7.303], [12.259, 9.658, 7.56], [10.477, 4.09, 7.521], [3.58, 14.534, 7.734], [15.903, 5.358, 7.724], [3.441, 11.143, 7.993], [14.305, 9.157, 8.315], [7.905, 9.322, 8.529], [5.162, 10.238, 8.877], [12.298, 10.063, 9.566], [3.931, 14.601, 9.887], [3.067, 11.054, 10.088], [8.409, 12.746, 10.401], [6.344, 8.763, 11.074], [2.666, 13.029, 10.707], [5.151, 10.609, 10.879], [7.153, 11.171, 10.638], [4.985, 7.207, 11.108], [4.694, 12.608, 11.304], [3.889, 9.051, 11.494], [10.648, 10.775, 13.304], [12.078, 14.438, 13.084], [2.673, 13.532, 12.731], [6.678, 6.202, 12.014], [12.147, 15.389, 13.261], [9.752, 10.343, 13.275], [10.492, 11.687, 13.597], [6.733, 10.404, 13.117], [3.72, 2.803, 6.428], [12.23, -3.511, 6.811], [6.471, 3.983, 6.945], [5.487, 1.99, 7.304], [11.598, 2.303, 7.561], [9.816, -3.266, 7.521], [2.919, 7.179, 7.733], [15.243, -1.998, 7.724], [2.78, 3.788, 7.993], [13.644, 1.802, 8.315], [7.244, 1.966, 8.529], [4.502, 2.883, 8.877], [11.637, 2.708, 9.566], [3.271, 7.246, 9.887], [2.406, 3.699, 10.089], [7.749, 5.391, 10.401], [5.684, 1.408, 11.074], [2.006, 5.674, 10.707], [4.491, 3.254, 10.879], [6.492, 3.816, 10.638], [4.324, -0.148, 11.108], [4.034, 5.253, 11.304], [3.229, 1.696, 11.495], [9.988, 3.418, 13.304], [11.417, 7.083, 13.083], [2.013, 6.177, 12.731], [6.018, -1.153, 12.014], [11.487, 8.034, 13.261], [9.092, 2.988, 13.275], [9.834, 4.33, 13.6], [6.073, 3.049, 13.117]], "held_atoms": [0, 1, 2, 3, 4, 5, 6, 7, 8, 9, 10, 11, 12, 13, 14, 15, 16, 17, 18, 19, 20, 21, 22, 23, 24, 25, 26, 27, 28, 29, 30, 31, 32, 33, 34, 35, 36, 37, 38, 39, 40, 41, 42, 43, 44], "kicked_atoms": [65, 130, 135, 136], "direction_of_the_kick": [0, 0, 1], "moves_of_over_0.2_Å_by_the_end_of_the_trial_at_20.13_eV": {"O 45": [-0.08, -0.19, -0.01], "O 59": [0.1, -0.44, 0.16], "O 61": [0.01, 0.22, 0.03], "Hf 62": [-0.1, -0.41, 0.22], "Hf 63": [0.26, 0.07, -0.28], "O 64": [0.13, 0.15, -0.34], "Hf 65": [-1.1, 1.71, 5.68], "O 67": [-0.04, 0.04, 3.57], "O 68": [0.84, 0.4, 0.44], "O 69": [-1.23, 1.45, -1.28], "F 70": [-0.09, -0.6, 0.12], "F 71": [-2.24, 4.25, 5.73], "H 72": [1.41, 3.74, 3.52], "H 73": [1.39, 1.67, 0.78], "H 74": [1.96, -0.49, 0.27], "H 75": [0.06, -0.11, -0.19], "O 81": [0.01, -0.02, 0.21], "O 86": [0.03, -0.17, 0.16], "O 89": [-0.28, 0.07, -0.01], "Hf 91": [0.03, -0.19, -0.07], "O 92": [-0.14, -0.19, -0.01], "O 95": [0.17, -0.28, 0.28], "Hf 96": [-0.31, -0.12, 0.34], "O 97": [1.58, 3.01, 6.11], "O 98": [0.08, 0.11, 0.2], "O 99": [-0.11, -0.3, 0.04], "F 101": [-0.13, -0.17, -0.22], "F 102": [-0.01, -0.27, 0.11], "H 103": [0.37, -0.17, -0.45], "H 104": [-0.16, -0.15, 0.11], "H 105": [0.13, -0.33, 0.13], "H 106": [-2.17, 2.02, -0.37], "O 118": [-0.16, -0.23, 0.07], "O 119": [-0.04, -0.65, 0.15], "Hf 122": [-0.3, -0.05, -0.08], "Hf 125": [-0.14, -0.19, 0.03], "O 126": [-0.29, -0.07, -0.13], "O 129": [-0.05, -0.18, 0.17], "O 130": [-2.69, 1.52, 3.72], "O 131": [0.16, 0.04, -0.28], "F 132": [0.49, 0.48, -0.31], "H 134": [0.11, -0.16, 0.15], "H 135": [-1.83, 1.76, 2.79], "H 136": [-3.07, -0.01, 3.94], "H 137": [0.01, -0.3, -0.25]}}, "run_times": ["r²SCAN relaxation in VASP (138 atoms): 920 s on 32 vCPUs (AMD EPYC).", "single point in VASP (r²SCAN), 7 runs (130 to 138 atoms): 172 to 1,420 s each on 32 vCPUs (AMD EPYC, Intel Xeon).", "single points of a free atom or molecule in VASP, in several spin states (r²SCAN), 4 runs (4 to 8 atoms): 130 to 299 s each on 16 vCPUs (AMD EPYC, Intel Xeon).", "a leg of a r²SCAN trajectory in VASP, 22 runs (138 atoms): 916 to 5,282 s each on 32 vCPUs (AMD EPYC, Intel Xeon).", "single points in VASP (r²SCAN, r²SCAN+rVV10, PBEsol, RPBE), 2 runs (134 to 138 atoms): 300 to 1,278 s each on 32 vCPUs (AMD EPYC).", "single points of a free atom or molecule in VASP, in several spin states (r²SCAN, r²SCAN+rVV10, PBEsol, RPBE) (4 atoms): 458 s on 16 vCPUs (AMD EPYC).", "r²SCAN single point in VASP, with Bader's charges by critic2 (138 atoms): 267 s on 32 vCPUs (Intel Xeon).", "single points in VASP (r²SCAN, HSE06), 2 runs (134 to 138 atoms): 1,046 to 6,856 s each on 32 vCPUs (AMD EPYC, Intel Xeon).", "single points of a free atom or molecule in VASP, in several spin states (r²SCAN, HSE06) (4 atoms): 422 s on 16 vCPUs (Intel Xeon)."]}